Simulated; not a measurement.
{"formula": "Nd3Te4", "space_group": "I-43d", "property": "Raman spectrum", "method": {"name": "harmonic modes at Γ, from force constants by displacements in r²SCAN+rVV10", "program": "Our DFT code, with our own scripts for the modes and their symmetries", "known_error": "In our tests on 8 metals, half of 23 measured Raman lines were met within 2.1%, but three were 13 to 15% off."}, "notes": ["Only a few kinds of bond are examined in naming a mode's motion, so it may also stretch others.", "The lines' areas aren't calculated.", "The k-points can move a metal's low modes far: in our tests a denser mesh raised one by half in one metal, and made a large imaginary one real in another.", "Our tests of these vibrations against measurement had no crystal with a partly filled 4f shell in the core.", "The values leave out spin–orbit coupling.", "The remaining notes are on the crystal's structure and ground state.", "Nd is calculated as trivalent, with its 4f electrons held in the core, so their moment and levels are left out. Its PAW file is pslibrary's, regenerated with an added f projector that was set by agreement with VASP.", "The ground state's values with spin–orbit coupling are our DFT code's without it, plus the changes that VASP finds in r²SCAN, since our DFT code can't add it with our PAW files that hold 4f electrons in the core."], "caution": "Some of these results are doubtful; see the notes after them.", "structure": {"cell": {"a": 9.501}, "sites": [["Nd", "12a", 0.375, 0, 0.25], ["Te", "16c", 0.0743, 0.0743, 0.0743]], "relaxed_in": "r²SCAN+rVV10", "starting_structure": "a measured one from the Crystallography Open Database"}, "values": {"lines_allowed_by_symmetry": 9, "strongest_line_cm-1": null, "strongest_line_percent_of_area": null, "strongest_line_efficiency_1e-9_per_cm_per_sr": null, "total_efficiency_1e-9_per_cm_per_sr": null, "lines": [{"frequency_cm-1": 40, "symmetry": "E", "kinetic_energy_and_motion": "Nd 97%"}, {"frequency_cm-1": 62, "symmetry": "T2", "kinetic_energy_and_motion": "Nd 71%, Te 29%"}, {"frequency_cm-1": 67, "symmetry": "T2", "kinetic_energy_and_motion": "Nd 51%, Te 49%"}, {"frequency_cm-1": 95, "symmetry": "A1", "kinetic_energy_and_motion": "Te 100%"}, {"frequency_cm-1": 104, "symmetry": "T2", "kinetic_energy_and_motion": "Te 58%, Nd 42%"}, {"frequency_cm-1": 119, "symmetry": "T2", "kinetic_energy_and_motion": "Te 71%, Nd 29%"}, {"frequency_cm-1": 123, "symmetry": "E", "kinetic_energy_and_motion": "Te 100%"}, {"frequency_cm-1": 127, "symmetry": "T2", "kinetic_energy_and_motion": "Nd 61%, Te 39%; stretches Nd–Te"}, {"frequency_cm-1": 134, "symmetry": "E", "kinetic_energy_and_motion": "Te 97%"}], "optical_modes_by_where_symmetry_allows_them": {"Raman": "A1 + 3E", "Raman and infrared": "5T2", "neither Raman nor infrared": "2A2 + 5T1"}}, "ground_state": {"method": "r²SCAN+rVV10", "program": "our DFT code", "energy_above_hull_meV_per_atom": 41, "magnetic_order_without_4f_moments": "none"}, "notes_on_the_results": {"notes": ["In r²SCAN+rVV10 the crystal has no gap, so any laser would be in resonance.", "A separate calculation of its harmonic spectrum, by frozen waves, found no imaginary mode at its own wavevectors."]}, "run_times": {"this_property": ["Our DFT code, r²SCAN+rVV10 finite-difference Γ-point phonons with their ground state (14 atoms, 6×6×6 k-mesh): 7.7 min on 16 vCPUs (Intel Xeon)."]}}